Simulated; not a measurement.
{"formula": "Ti5Co2ZnIn2", "space_group": "P4/mbm", "property": "relaxed structure and formation energy", "method": {"name": "r²SCAN", "program": "dft", "known_error": "On alloys and other crystals with few anions or none in our tests, it missed measured formation enthalpies by 0.05 eV per atom and volumes by 1.5% on average. Its competing phases and elements may have used any of our builds. Put on one zero, their energies agreed within 0.13 meV per atom in nine of ten, but about one magnetic run in fifty ended in another state."}, "notes": ["A learned potential took the relaxation's first steps, and DFT finished it. No distortion of lower symmetry was looked for, except any that an order of spins or orbitals brings, so the crystal may be unstable against one.", "The hull is built from a list of measured and predicted phases of these elements, in the same method. Most of those were relaxed by a learned potential and then loosely by DFT, which in a few left the potential's cell as it was.", "In our tests the cohesive energies of 22 transition metals missed by 0.4 eV per atom on average, and a compound carries its elements' errors in proportion.", "The states at the Fermi level are averaged over about 0.1 eV.", "A label such as Ti1 counts that element's sites, in the structure's order.", "Our list of phases has no other structure of this formula, so none was compared.", "r²SCAN puts the magnetic metals Cr, Fe and Co too low in energy beside many of their compounds, so one that has been made can seem unstable, most of all where that element is among its competing phases. In our tests, the formation energies of CoSb, Co₂P, Zr₂Co, HfCo₂, FeGe, FeSi and Cr₃Si lay about 0.1 to 0.2 eV per atom above measured ones, but those of Pt's alloys with Cr or Fe (CrPt₃, FePt, FePt₃ and Fe₃Pt) lay about as far below."], "structure": {"cell": {"a": 10.283, "c": 3.067}, "sites": [["Ti", "2c", 0, 0.5, 0.5], ["Ti", "8j", 0.0662, 0.2053, 0.5], ["Co", "4g", 0.3709, 0.8709, 0], ["Zn", "2a", 0, 0, 0], ["In", "4g", 0.1756, 0.6756, 0]], "relaxed_in": "r²SCAN", "before_relaxation": {"source": "a calculated one from the Alexandria database", "space_group": "P4/mbm", "cell": {"a": 10.335, "c": 3.092}, "sites": [["Ti", "2c", 0, 0.5, 0.5], ["Ti", "8j", 0.0657, 0.2051, 0.5], ["Co", "4g", 0.3702, 0.8702, 0], ["Zn", "2a", 0, 0, 0], ["In", "4g", 0.1757, 0.6757, 0]]}}, "values": {"formation_energy_eV_per_atom": -0.213, "energy_above_hull_meV_per_atom": 116, "cohesive_energy_eV_per_atom": 4.13, "band_gap_eV": 0.0, "states_at_fermi_level_per_eV_per_atom": 0.64, "unenhanced_sommerfeld_coefficient_mJ_per_K2_per_mol_of_atoms": 1.51, "density_g_per_cm3": 6.68, "volume_Å3_per_atom": 16.22, "magnetic_order": "none", "dimensions_of_bonding": 3, "is_polar": false, "nearest_neighbours_Å": {"Ti–Co": 2.38, "Ti–Zn": 2.7, "Co–In": 2.84}, "neighbours": {"Ti1": "4 Co at 2.42 Å, 4 In at 2.98 Å and 6 Ti (2 at 3.07 and 4 at 3.11 Å)", "Ti2": "2 Co at 2.38 Å (80° apart), 2 Zn at 2.70 Å, 5 Ti (2 at 3.07, 1 at 3.11 and 2 at 3.14 Å) and 4 In (2 at 3.08 and 2 at 3.17 Å)", "Co": "6 Ti (4 at 2.38 and 2 at 2.42 Å), 3 In (1 at 2.84 and 2 at 3.17 Å) and 2 Co at 3.07 Å", "Zn": "8 Ti at 2.70 Å and 2 Zn at 3.07 Å", "In": "3 Co (1 at 2.84 and 2 at 3.17 Å), 10 Ti (2 at 2.98, 4 at 3.08 and 4 at 3.17 Å) and 2 In at 3.07 Å"}, "shortest_distances_of_other_pairs_Å": {"Zn–In": 3.79}, "lowest_mixture_of_other_formulas": [{"formula": "TiCo", "space_group": "Pm-3m", "share_of_atoms": 0.4, "formation_energy_eV_per_atom": -0.408, "structure_is_from": "the Materials Project"}, {"formula": "Ti2ZnIn", "space_group": "P4/mmm", "share_of_atoms": 0.4, "formation_energy_eV_per_atom": -0.283, "structure_is_from": "Alexandria"}, {"formula": "TiIn", "space_group": "P4/mmm", "share_of_atoms": 0.2, "formation_energy_eV_per_atom": -0.263, "structure_is_from": "the Materials Project"}], "energy_above_that_mixture_meV_per_atom": 116}, "notes_on_the_results": {"notes": ["The formation energy is relative to ω-Ti (lower in r²SCAN than its usual form), ferromagnetic fcc Co (lower in r²SCAN than its usual form), hcp Zn and tetragonal In.", "No lower state came from starting with parallel or opposed spins. The first, coarse run had moments, which died in the relaxation."]}, "run_times": {"relaxation_and_ground_state": ["The learned potential PET-OMat, first guess at the structure, which DFT may not use (20 atoms): 9 s on 4 vCPUs (AMD EPYC).", "r²SCAN single point, 2 runs (20 atoms): 39 s (144 k-points, light settings) and 66 s (32 k-points, spin-polarised) on 4 vCPUs (Intel Xeon).", "r²SCAN single point, 9 runs: from 25 s (20 atoms, 144 k-points, spin-polarised, light settings) to 2.1 min (40 atoms, 72 k-points, spin-polarised, light settings) on 16 vCPUs (Intel Xeon), summing to 7.0 min.", "r²SCAN relaxation, 2 runs (20 atoms, 108 k-points, spin-polarised, 5 steps): 41 to 56 s each on 16 vCPUs (Intel Xeon).", "r²SCAN single point with band energies (20 atoms, 144 k-points, bands at 102 k-points): 36 s on 16 vCPUs (Intel Xeon).", "Together these used 2.6 vCPU-hours."]}}